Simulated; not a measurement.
{"formula": "K2PbUCl8", "space_group": "P2/m", "property": "effective masses", "method": {"name": "r²SCAN+U without spin–orbit coupling or phonons, as the bare bands' conductivity masses, averaged over each edge's carriers at 300 K", "program": "The DFT code and BoltzTraP2 26.3.1", "known_error": "We have no test on magnets or on bands as narrow as its electrons', whose masses depend strongly on the functional and the U, and whose real carriers often hop as small polarons."}, "notes": ["A carrier's mass is the harmonic mean over directions.", "The distance to the next band is the least at one k-point, among the states within 0.1 eV of the edge.", "A density-of-states mass is that of one band with both spins which would hold as many carriers.", "The moments are held in their order, which a real crystal may have lost at 300 K. Another order, even of nearly the same energy, can halve or double a heavy mass.", "Values are capped at 50 mₑ. A heavier mass is only rough, and the interpolation's noise can make it far too light.", "These masses can depend strongly on the U, and with the same U two codes differed by a quarter in one of our tests. Real carriers in such a crystal may hop as small polarons, which are left out.", "In reality an actinide's 5f bands are much changed by spin–orbit coupling and by correlation, which are left out, so the figures for any edge that is made of them are only a rough guide.", "Coordinates of k are in the reciprocal axes of the conventional cell.", "The remaining notes are on the crystal's structure and ground state.", "The ground state's moments on uranium are the spins alone, without the orbital moments that spin–orbit coupling brings. The real moments on uranium, and their order, may be quite different, or they may vanish.", "In our tests on UO₂, CeO₂ and CeF₃, the gap in r²SCAN+U was about 1 to 3 eV too narrow (against the measured gaps in Chen and Kaltsoyannis, J. Phys. Chem. C 126, 11426, 2022; Lukens et al., Chemical Science, 2023; and Itoh et al., Journal of Luminescence, 2009).", "r²SCAN+U can choose the wrong magnetic order, or give one to a crystal that really has none."], "caution": "Some of these results are doubtful; see the notes after them.", "values": {"electron_mass_mₑ": "over 50", "electron_masses_by_direction_mₑ": {"along a": "over 50", "normal to the ab plane": "over 50", "along b": "over 50"}, "electron_density_of_states_mass_mₑ": 16, "effective_density_of_conduction_states_at_300_K_per_cm3": 1.5e+21, "conduction_bottom_at": "Γ", "distance_to_the_next_conduction_band_of_its_spin_eV": 0.44, "distance_to_the_conduction_bottom_of_the_other_spin_eV": 1.07, "hole_mass_mₑ": 2.4, "hole_masses_by_direction_mₑ": {"along b": 1.5, "at 2° from [101]": 1.7, "at 4° from [10−1]": "over 50"}, "hole_density_of_states_mass_mₑ": 2.4, "effective_density_of_valence_states_at_300_K_per_cm3": 9.1e+19, "valence_top_at": "zone-boundary point k = (0.5, 0.5, 0)", "distance_to_the_next_valence_band_of_its_spin_eV": 0.09, "distance_to_the_valence_top_of_the_other_spin_eV": 0.18}, "structure": {"cell": {"a": 6.51, "b": 8.806, "c": 7.233, "beta": 91.72}, "sites": [["K", "2i", 0, 0.2481, 0], ["Pb", "1g", 0.5, 0, 0.5], ["U", "1h", 0.5, 0.5, 0.5], ["Cl", "2m", 0.2422, 0, 0.1899], ["Cl", "2n", 0.2669, 0.5, 0.1958], ["Cl", "4o", 0.2761, 0.2782, 0.6373]], "relaxed_in": "r²SCAN+U (U = 1 eV on uranium)", "starting_structure": "a calculated one from the Alexandria database"}, "ground_state": {"method": "r²SCAN+U", "program": "dft", "energy_above_hull_meV_per_atom": 62, "magnetic_order": "ferromagnetic", "kind_of_order_is_decided_in_this_method": false}, "notes_on_the_results": {"notes": ["Electrons, whose edge lies at Γ: 88 mₑ along a, 5300 normal to the ab plane and 12000 along b, with a harmonic mean of 260. Their density-of-states mass, that of one band with both spins which would hold as many carriers as all their valleys do, is 15.6 mₑ. At the edge's own wavevector, the next band of its spin lies 0.47 eV higher. Among the states within 0.1 eV of the edge, that vertical distance falls to about 0.44 eV. The other spin's edge lies about 1.07 eV higher.", "Holes, whose edge lies at the zone-boundary point k = (0.5, 0.5, 0): 1.52 mₑ along b, 1.74 at 2° from [101] and 56 at 4° from [10−1], with a harmonic mean of 2.40. Their density-of-states mass, that of one band with both spins which would hold as many carriers as all their valleys do, is 2.36 mₑ. At the edge's own wavevector, the next band of its spin lies 0.17 eV lower. Among the states within 0.1 eV of the edge, that vertical distance falls to about 0.09 eV. The other spin's edge lies about 0.18 eV lower.", "The gap of these bands, 1.54 eV, is well under HSE06's, 2.83, so their edges may be other states than the real ones, or have other shapes.", "The remaining notes are on the crystal's structure and ground state.", "The magnetic order is undecided, since the lowest states are too close to rank with confidence."]}, "run_times": {"this_property": ["r²SCAN+U single point with band energies, 5 runs (12 atoms, 96 k-points, spin-polarised): from 38 s (bands at 320 k-points) to 1.9 min (bands at 255 k-points) on 16 vCPUs, summing to 5.5 min.", "BoltzTraP2, band interpolation and Boltzmann transport (12 atoms, 6 bands, 404 irreducible k-points): 6 s on 4 vCPUs (Intel Xeon).", "Together these used 89 vCPU-minutes."]}}